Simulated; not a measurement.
{"formula": "La3Rh2Pd2Sn4", "space_group": "Immm", "property": "Bader charges", "method": {"name": "r²SCAN, with Bader's analysis of the density", "program": "our DFT code", "known_error": "In our tests on over 100 crystals, our DFT code's and VASP's mean charges of an element differed by 0.01 e in the median, and by about 0.3 e at most, in perchlorates, where our DFT code's match a calculation with all the electrons."}, "notes": ["Sites are numbered by element in the order of the structure's list, and are given only where an element's atoms differ by 0.05 e or more.", "A Bader charge is not an oxidation state: in a salt it's usually smaller, and in an alloy it also counts how the atoms share the space.", "Our own script averages the atoms' charges, and gives any maximum of the density on a bond between two like atoms of a non-metal or metalloid to those atoms.", "Electrons between the atoms, as in an electride, count as an atom's unless the density has a maximum there.", "The values leave out spin–orbit coupling."], "values": {"mean_charges_e": {"La": 1.58, "Rh": -0.83, "Pd": -1.04, "Sn": -0.25}, "charges_of_unlike_sites_e": {"Sn1": -0.61, "Sn2": 0.11}, "mean_basin_volumes_Å3": {"La": 23.3, "Rh": 21.2, "Pd": 26.3, "Sn": 25.2}}, "structure": {"cell": {"a": 4.283, "b": 4.634, "c": 26.779}, "sites": [["La", "2a", 0, 0, 0], ["La", "4j", 0.5, 0, 0.3487], ["Rh", "4i", 0, 0, 0.2527], ["Pd", "4j", 0.5, 0, 0.0992], ["Sn", "4i", 0, 0, 0.4471], ["Sn", "4j", 0.5, 0, 0.1977]], "relaxed_in": "r²SCAN", "starting_structure": "a calculated one from the Open Quantum Materials Database"}, "ground_state": {"method": "r²SCAN", "program": "our DFT code", "energy_above_hull_meV_per_atom": 39, "magnetic_order": "none"}, "run_times": {"this_property": ["Our DFT code, r²SCAN single point with Bader charges (11 atoms, 432 k-points): 20 s on 16 vCPUs (AMD EPYC)."]}}